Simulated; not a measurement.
{"formula": "Cu3B7O13Br", "space_group": "F-43c", "property": "band gap and magnetic moments under pressure", "method": {"name": "r²SCAN, from cells of slightly less and more volume with the shape and atoms relaxed, at 0 K", "program": "dft", "known_error": "In our tests of r²SCAN on nine mostly stiff crystals without moments, the gap's dE/d ln V was on average 1.0 eV from the measured one and its dE/dP 7 meV per GPa, though a soft crystal's error per GPa can be many times that, and those tests say nothing of a magnet's slopes."}, "notes": ["The remaining notes are on the crystal's structure and ground state.", "r²SCAN can choose the wrong magnetic order, or give one to a crystal that really has none."], "caution": "Some of these results are doubtful; see the notes after them.", "structure": {"cell": {"a": 11.952}, "sites": [["Cu", "24c", 0, 0.25, 0.25], ["B", "24d", 0.25, 0, 0], ["B", "32e", 0.081, 0.081, 0.081], ["O", "8a", 0, 0, 0], ["O", "96h", 0.0172, 0.0991, 0.1803], ["Br", "8b", 0.25, 0.25, 0.25]], "relaxed_in": "r²SCAN", "starting_structure": "a measured one from the Crystallography Open Database"}, "values": {"gap_slope_with_pressure_meV_per_GPa": null, "gap_slope_with_log_volume_eV": null, "least_direct_gap_slope_with_log_volume_eV": null, "log_moment_slope_with_log_volume": null, "hydrostatic_bulk_modulus_GPa": null}, "ground_state": {"method": "r²SCAN", "program": "dft", "energy_above_hull_meV_per_atom": 0, "band_gap_eV": 0.91, "magnetic_order": "antiferromagnetic"}, "notes_on_the_results": {"notes": ["Under pressure the cell has a strain that costs next to nothing, so no slope is given.", "Its elastic constants didn't settle whether the structure is mechanically stable, and these results are for it with its symmetry kept.", "The remaining notes are on the crystal's structure and ground state.", "Without a U, the gap in r²SCAN of a compound with moments on an open d shell can be several times too narrow."]}, "run_times": {"this_property": ["r²SCAN relaxation in a fixed cell, 3 runs (48 atoms, 5×5×5 k-mesh, spin-polarised): from 73 s (2 steps) to 6.2 min (17 steps) on 16 vCPUs (AMD EPYC), summing to 9.7 min."]}}